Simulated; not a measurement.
{"formula": "CsCdAsO4", "space_group": "R-3", "property": "relaxed structure and formation energy", "method": {"name": "r²SCAN", "program": "dft", "known_error": "On oxides and halides in our tests, it missed measured formation enthalpies by 0.07 eV per atom and volumes by 1% on average. Its competing phases and elements may have used any of our builds. Put on one zero, their energies agreed within 0.13 meV per atom in nine of ten, but about one magnetic run in fifty ended in another state."}, "notes": ["A learned potential took the relaxation's first steps, and DFT finished it. No distortion of lower symmetry was looked for, except any that an order of spins or orbitals brings, so the crystal may be unstable against one.", "The hull is built from a list of measured and predicted phases of these elements, in the same method. Most of those were relaxed by a learned potential and then loosely by DFT, which in a few left the potential's cell as it was.", "A label such as O1 counts that element's sites, in the structure's order.", "The formation energy is relative to bcc Cs, hcp Cd, black As (not its usual form) and O₂ molecules.", "The gap in r²SCAN is typically 20 to 30% too narrow, by our tests."], "caution": "Some of these results are doubtful; see the notes after them.", "values": {"formation_energy_eV_per_atom": -1.635, "energy_above_hull_meV_per_atom": 0, "cohesive_energy_eV_per_atom": 3.92, "band_gap_eV": 3.02, "gap_is_direct": false, "least_direct_gap_eV": 3.17, "density_g_per_cm3": 4.84, "volume_Å3_per_atom": 18.82, "magnetic_order": "none", "dimensions_of_bonding": 3, "is_polar": false, "nearest_neighbours_Å": {"As–O": 1.67, "Cd–O": 2.28, "Cs–O": 3.07}, "neighbours": {"Cs": "7 O (1 at 3.07, 3 at 3.13 and 3 at 3.14 Å)", "Cd": "6 O (3 at 2.28 and 3 at 2.34 Å) [CdO₆ octahedron, angles 84 to 96°]", "As": "4 O (1 at 1.67 and 3 at 1.71 Å) [AsO₄ tetrahedron]", "O1": "1 As at 1.67 Å and 4 Cs (1 at 3.07 and 3 at 3.13 Å)", "O2": "1 As at 1.71 Å, 2 Cd at 2.28 and 2.34 Å and 1 Cs at 3.14 Å"}, "shortest_distances_of_other_pairs_Å": {"Cd–Cd": 3.13, "Cs–Cd": 3.99}, "lowest_mixture_of_other_formulas": [{"formula": "Cs2CdAs2O7", "space_group": "Pnma", "share_of_atoms": 0.857, "formation_energy_eV_per_atom": -1.661, "structure_is_by_analogy": true}, {"formula": "CdO", "space_group": "Fm-3m", "share_of_atoms": 0.143, "formation_energy_eV_per_atom": -1.257, "structure_is_from": "the Materials Project"}], "energy_above_that_mixture_meV_per_atom": -32}, "structure": {"cell": {"a": 5.395, "c": 31.361}, "sites": [["Cs", "6c", 0, 0, 0.2104], ["Cd", "6c", 0, 0, 0.3376], ["As", "6c", 0, 0, 0.0593], ["O", "6c", 0, 0, 0.1127], ["O", "18f", 0.0149, 0.3074, 0.9582]], "relaxed_in": "r²SCAN", "before_relaxation": {"source": "a guess, made by putting other elements into another crystal's structure, and relaxing or resizing it with learned potentials", "space_group": "R-3", "cell": {"a": 5.389, "c": 31.405}, "sites": [["Cs", "6c", 0, 0, 0.2104], ["Cd", "6c", 0, 0, 0.3376], ["As", "6c", 0, 0, 0.0592], ["O", "6c", 0, 0, 0.1125], ["O", "18f", 0.0155, 0.3084, 0.9582]]}}, "notes_on_the_results": {"notes": ["Through its 6 O, Cd shares edges with 3 Cd, and corners with 6 As. Through its 4 O, As shares corners with 6 Cd. That count leaves out Cs.", "Learned potentials relaxed some other structures of this formula and put them higher, and DFT didn't calculate them, so one may still be lower. The nearest is in space group P2_1/m, and is estimated to lie about 25 meV per atom higher.", "The relaxed crystal is itself among the listed phases, one built by analogy with a form of KCdAsO₄.", "No moments survive from a start with parallel spins.", "The band gap is indirect, from a point near k = (0.66, −0.34, 0.25) to Γ. The least direct gap lies at Γ. Here k is in the reciprocal axes of the conventional cell."]}, "run_times": {"relaxation_and_ground_state": ["The learned potential PET-MAD, first guess at the structure, which DFT may not use (14 atoms): 14 s on 4 vCPUs (AMD EPYC).", "r²SCAN single point, 2 runs (14 atoms): 21 s (49 k-points, spin-polarised) and 27 s (196 k-points) on 4 vCPUs (Intel Xeon).", "r²SCAN relaxation (14 atoms, 49 k-points, 4 steps): 8 s on 16 vCPUs (Intel Xeon).", "r²SCAN single point with band energies (14 atoms, 49 k-points, bands at 63 k-points): 10 s on 16 vCPUs (Intel Xeon).", "r²SCAN single point with band energies, 2 runs (14 atoms, 49 k-points): 13 s (bands at 19 k-points) and 15 s (bands at 26 k-points) on 4 vCPUs (Intel Xeon).", "Together these used 11 vCPU-minutes."]}}